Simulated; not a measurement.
{"formula": "KIrIO6", "space_group": "P312", "property": "effective masses", "method": {"name": "r²SCAN without spin–orbit coupling or phonons, as the bare bands' conductivity masses, averaged over each edge's carriers at 300 K", "program": "The DFT code and BoltzTraP2 26.3.1"}, "notes": ["A carrier's mass is the harmonic mean over directions.", "The distance to the next band is the least at one k-point, among the states within 0.1 eV of the edge.", "The masses are averaged over magnetic domains.", "A density-of-states mass is that of one band with both spins which would hold as many carriers.", "Spin–orbit coupling on its heavy atoms can change the masses markedly.", "The moments are held in their order, which a real crystal may have lost at 300 K. Another order, even of nearly the same energy, can halve or double a heavy mass.", "Values are capped at 50 mₑ. A heavier mass is only rough, and the interpolation's noise can make it far too light.", "The remaining notes are on the crystal's structure and ground state.", "The magnetic orders were compared without spin–orbit coupling, which is strong on Ir, and can change which is lowest.", "r²SCAN can choose the wrong magnetic order, or give one to a crystal that really has none."], "caution": "Some of these results are doubtful; see the notes after them.", "structure": {"cell": {"a": 5.219, "c": 5.977}, "sites": [["K", "1a", 0, 0, 0], ["Ir", "1d", "1/3", "2/3", 0.5], ["I", "1f", "2/3", "1/3", 0.5], ["O", "6l", 0.3781, 0.0085, 0.6792]], "relaxed_in": "r²SCAN", "starting_structure": "a calculated one, made by putting other elements into a structure from the Materials Project or the Crystallography Open Database and relaxing it with the learned potential PET-OMat"}, "values": {"electron_mass_mₑ": 7.4, "electron_masses_by_direction_mₑ": {"in the ab plane": 5.0, "along c": "over 50"}, "electron_density_of_states_mass_mₑ": 8.6, "effective_density_of_conduction_states_at_300_K_per_cm3": 6.4e+20, "conduction_bottom_at": "Γ", "distance_to_the_next_conduction_band_of_its_spin_eV": 1.51, "distance_to_the_conduction_bottom_of_the_other_spin_eV": 1.37, "hole_mass_mₑ": 3.3, "hole_masses_by_direction_mₑ": {"in the ab plane": 2.4, "along c": 11}, "hole_density_of_states_mass_mₑ": 2.3, "effective_density_of_valence_states_at_300_K_per_cm3": 8.8e+19, "valence_top_at": "M", "distance_to_the_next_valence_band_of_its_spin_eV": 0.47, "distance_to_the_valence_top_of_the_other_spin_eV": 0.23}, "ground_state": {"method": "r²SCAN", "program": "dft", "energy_above_hull_meV_per_atom": 52, "magnetic_order": "ferromagnetic", "kind_of_order_is_decided_in_this_method": false}, "notes_on_the_results": {"notes": ["Electrons, whose edge lies at Γ: 5.03 mₑ in the ab plane and 160 along c, with a harmonic mean of 7.42. Their density-of-states mass, that of one band with both spins which would hold as many carriers as all their valleys do, is 8.63 mₑ. At the edge's own wavevector, the next band of its spin lies 1.51 eV higher. Among the states within 0.1 eV of the edge, that vertical distance is no smaller. The other spin's edge lies about 1.37 eV higher.", "HSE06 puts the conduction bottom at M, so the electrons' masses may differ from these.", "The gap of these bands, 0.40 eV, is well under HSE06's, 1.65, so their edges may be other states than the real ones, or have other shapes.", "The remaining notes are on the crystal's structure and ground state.", "The magnetic order is undecided, since the lowest states are too close to rank with confidence.", "A distortion to a lower symmetry strains the crystal by up to 1.7% and shifts atoms by up to 0.06 Å, which is averaged out in the structure that is given.", "Without a U, the gap in r²SCAN of a compound with moments on an open d shell can be several times too narrow."], "on_the_method": {"known_error": "We have no test on magnets or on bands as narrow as its electrons' and holes', whose masses depend strongly on the functional, and whose real carriers often hop as small polarons."}}, "run_times": {"this_property": ["r²SCAN single point with band energies, 6 runs (9 atoms, 252 k-points, spin-polarised): from 14 s (bands at 1 k-point) to 52 s (bands at 320 k-points) on 16 vCPUs (Intel Xeon), summing to 3.2 min.", "BoltzTraP2, band interpolation and Boltzmann transport (9 atoms, 5 bands, 565 irreducible k-points): 9 s on 4 vCPUs (Intel Xeon).", "Together these used 53 vCPU-minutes."]}}